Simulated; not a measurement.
{"formula": "Ba2InSbSe5", "space_group": "Cmc2_1", "property": "relaxed structure and ground state", "method": {"name": "LAK", "program": "VASP 6.6.1", "in_general": "The crystal is relaxed with density functional theory in VASP, a plane-wave PAW code, using LAK, a meta-GGA functional, with spin. DFT starts from a learned potential's guess (PET-MAD or PET-OMat) where that lies near the starting structure, and from the starting structure too where the guess goes far. A few collinear magnetic orders are tried wherever a moment survives, and the relaxation keeps the starting symmetry unless such an order lowers it. All this is at 0 K, for perfectly ordered crystals, without zero-point energy, spin–orbit coupling, a Hubbard U or long-range dispersion forces. VASP gives the energies, forces and stresses, and our own optimiser moves the atoms and the cell, with the stress corrected for the finite cutoff."}, "values": {"volume_Å3_per_atom": 32.13, "density_g_per_cm3": 5.2, "formation_energy_eV_per_atom": -1.353, "band_gap_eV": 1.34, "least_direct_gap_eV": 1.75, "magnetic_order": "none"}, "structure": {"cell": {"a": 4.377, "b": 19.615, "c": 13.474}, "sites": [["Ba", "4a", 0, 0.1113, 0], ["Ba", "4a", 0, 0.1294, 0.3805], ["In", "4a", 0, 0.4402, 0.2395], ["Sb", "4a", 0, 0.2203, 0.6641], ["Se", "4a", 0, 0.0423, 0.6304], ["Se", "4a", 0, 0.2803, 0.024], ["Se", "4a", 0, 0.3145, 0.3187], ["Se", "4a", 0, 0.353, 0.6877], ["Se", "4a", 0, 0.4961, 0.9075]], "relaxed_in": "LAK", "starting_structure": "a measured one from the Crystallography Open Database", "before_relaxation": {"space_group": "Cmc2_1", "cell": {"a": 4.305, "b": 18.968, "c": 13.034}, "sites": [["Ba", "4a", 0, 0.1133, 0], ["Ba", "4a", 0, 0.128, 0.3789], ["In", "4a", 0, 0.4389, 0.238], ["Sb", "4a", 0, 0.2205, 0.6642], ["Se", "4a", 0, 0.0442, 0.6281], ["Se", "4a", 0, 0.2834, 0.0225], ["Se", "4a", 0, 0.3099, 0.3173], ["Se", "4a", 0, 0.3561, 0.6868], ["Se", "4a", 0, 0.4982, 0.9101]]}}, "measured": ["Measured at 153 K: a = 4.305 Å, b = 18.968 Å and c = 13.034 Å (Hao et al., Journal of Solid State Chemistry, 2012; COD 1562734). The relaxed volume is 8.7% larger. In the measured cell, the relaxed fractional coordinates put every atom within 0.09 Å of its measured place."], "notes_on_the_results": {"notes": ["Relaxed Ba₂InSbSe₅: space group Cmc2_1, 18 atoms in the primitive cell, 32.13 Å³ per atom, 5.20 g/cm³", "Neighbours: Ba1 and Ba2 have 8 Se at 3.31 to 3.78 Å. In has 4 Se (1 at 2.59, 2 at 2.66 and 1 at 2.69 Å) [InSe₄ tetrahedron, angles 96 to 115°]. Sb has 5 Se (1 at 2.62, 2 at 2.89 and 2 at 3.10 Å) [SbSe₅ square pyramid; 1 more Se at 3.52 Å]. Se1 has 2 In at 2.66 Å (111° apart) and 2 Ba at 3.49 and 3.78 Å. Se2 has 2 Sb at 2.89 Å (98° apart) and 3 Ba (1 at 3.33 and 2 at 3.41 Å). Se3 has 1 In at 2.69 Å, 2 Sb at 3.10 Å and 3 Ba (2 at 3.59 and 1 at 3.72 Å). Se4 has 1 Sb at 2.62 Å and 4 Ba (2 at 3.41 and 2 at 3.42 Å). Se5 has 1 In at 2.59 Å and 4 Ba (2 at 3.31 and 2 at 3.38 Å). The shortest In–Sb distance is 3.97 Å.", "Formation energy: −1.353 eV per atom, from bcc Ba (space group Im-3m), tetragonal In (space group I4/mmm), rhombohedral Sb (space group R-3m) and trigonal Se (space group P3_121).", "Magnetism: no moments survive from a start with parallel spins.", "Band gap (LAK): 1.34 eV, indirect, from a point near k = (0.27, 0.94, 0) to Γ. The least direct gap is 1.75 eV, at Γ. Here k is in the reciprocal axes of the conventional cell."]}, "run_times": {"this_calculation": ["VASP, LAK single point (18 atoms, 10 k-points, spin-polarised, light settings): 7.8 min on 4 vCPUs (AMD EPYC).", "VASP, LAK single point (18 atoms, 40 k-points): 4.4 min on 16 vCPUs (Intel Xeon).", "The learned potential PET-OMat, finite-difference Hessian to precondition DFT's relaxation (18 atoms): 11 s on 4 vCPUs (AMD EPYC).", "VASP, LAK relaxation (18 atoms, 10 k-points, 6 steps): 14 min on 16 vCPUs (AMD EPYC).", "VASP, LAK single point with band energies (18 atoms, 20 k-points, bands at 87 k-points): 15 min on 16 vCPUs (AMD EPYC).", "Together these used 9.5 vCPU-hours."]}}